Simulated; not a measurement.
{"material": "amorphous Er₀.₆Si₀.₄O₁.₇ on Si", "family": "amorphous insulators on silicon, germanium and other cubic channels", "design": {"channel": "Si", "host": "Er", "guest": "Si", "share": 0.4, "nitrogen": 0}, "what": "band alignment of amorphous Er₀.₆Si₀.₄O₁.₇ and Si(001), as the mean of 10 stacks", "method": "A stack is periodic, with two abrupt interfaces on Si(001), and has no native oxide, interlayer, hydrogen or fixed charge. The insulator has just enough extra anions to take the electrons of the faces' cut bonds. The insulator was melted and quenched between the faces by the learned potential PET-MAD, with every mass set to 25 u, under restraints that keep the channel whole, its back bonds free of anions, the anions apart and the film unpolarised. Then r²SCAN relaxed it for up to about eight steps at one k-point, with the channel's inner planes held, and lined up the two sides by the potentials at their atoms. The insulator's edges are medians over 6 cells of the glass alone, which PET-MAD quenched and r²SCAN relaxed. They are from PBE0 with 1/ε∞ of exact exchange, in one snapshot of PET-MAD's zero-point and 300 K vibrations. The channel's edges are HSE06's at r²SCAN's lattice, with the valence edge raised as spin–orbit coupling raises r²SCAN's. The code is our DFT code, but for the channel's lattice and spin–orbit shift and the glass's ε∞, which are VASP's. The optical permittivity is from r²SCAN in VASP.", "check_against_measurements": {"summary": "This method failed its check, against internal photoemission from one group on 12 channels and photoemission from seven groups on silicon. Between channels, a change in the insulator's conduction edge over the channel's valence edge was 0.68 eV off (root mean square), where 0.5 was allowed and predicting no change gives 0.70. A change of insulator was 0.69 eV off for electrons, against 0.64, and 0.87 for holes, against 0.92. Without silica, both were about twice as far off as predicting no change. Against internal photoemission, the conduction edges of insulators other than silica lay 0.5 eV too low on silicon, on average, and 0.5 eV too high on germanium. Barriers for holes were 0.7 eV too high on average, and Al₂O₃'s and HfO₂'s on silicon 0.9 to 2.3 eV too high. Nine of the alloy channels weren't compared, SiGe among them. The channel's gap, which the barrier for electrons subtracts, is unchecked, as are the density, the permittivity and the bonds.", "properties": {}}, "known_limit": "Where our DFT code holds a lanthanide's 4f shell in the core, it uses pslibrary's PAW files with an added f projector. That projector was set by agreement with VASP, so a repeat in VASP isn't wholly independent.", "caveats": ["The potential feels no long-range field, and it sets where the ions near the interface end up, and so the interface's dipole. Melting eight pairs again in r²SCAN moved their mean barriers by up to 0.7 eV, and the standard errors leave that out.", "A stack has a gap if r²SCAN gives it over 0.3 eV at its one k-point. The others are averaged in, and the mean is unsound if they are the majority.", "The learned potential treated Er as Y. DFT has Er with its 4f shell in the core, so the edges leave out any 4f levels.", "By our own rule, a cell is partly crystallised if its cations' strongest Bragg peak is over half a perfect crystal's. Glassy ones have 0.15 to 0.4 of it, and some lie between.", "The hybrid's gaps of these glasses can miss those of real films by about 2 eV either way. Silica's is 9.9 eV against a measured 8.9 (Afanas'ev and Stesmans, 2000)."], "percent_of_stacks_with_a_gap": 100.0, "channel_gap_ev": 1.117, "values": {"electron_barrier_ev": 2.147, "hole_barrier_ev": 3.586, "insulator_gap_ev": 6.85, "density_g_cm3": 6.204, "optical_permittivity": 3.076}, "standard_errors_of_sampling": {"electron_barrier_ev": 0.218, "hole_barrier_ev": 0.198, "insulator_gap_ev": 0.153, "density_g_cm3": 0.069, "optical_permittivity": 0.025}, "standard_deviation_between_stacks_ev": 0.591, "with_the_glass_edges_from": {"r2scan": {"electron_barrier_ev": 1.225, "hole_barrier_ev": 2.187}, "hse06": {"electron_barrier_ev": 1.571, "hole_barrier_ev": 2.906}, "dielectric_dependent_pbe0_at_rest": {"electron_barrier_ev": 2.17, "hole_barrier_ev": 3.75}}, "partly_crystallised_but_counted_with_the_rest": {"stacks": "0 of 10", "cells_of_the_glass": "0 of 6"}, "definitions": "The barrier for holes is the channel's valence edge less the insulator's, and that for electrons is the insulator's conduction edge less the channel's. By our own rule, the glass's valence edge passes over one filled level for every 20 anions, which in oxides usually puts it 0.2 to 0.7 eV under the highest, and with nitrogen can put it further. Its conduction edge passes over up to as many empty levels that are spread over fewer than ten atoms.", "run_times": ["r²SCAN and HSE06 on the channel's crystal in our DFT code (8 atoms): 26 s on 16 vCPUs (Intel Xeon).", "melt, quench and vibrations of the glass with PET-MAD, 6 runs (108 atoms): 852 to 1,133 s each on 4 vCPUs (Intel Xeon).", "r²SCAN relaxation of the glass in our DFT code, 6 runs (108 atoms): 168 to 344 s each on 16 vCPUs (AMD EPYC).", "levels of the glass in our DFT code, once with HSE06 and twice with dielectric-dependent PBE0, 6 runs (108 atoms): 267 to 700 s each on 16 vCPUs (AMD EPYC, Intel Xeon).", "melt and quench of the insulator on the channel with PET-MAD, 10 runs (220 atoms): 887 to 1,510 s each on 16 vCPUs (AMD EPYC, Intel Xeon).", "r²SCAN relaxation of the stack in our DFT code, 10 runs (220 atoms): 114 to 367 s each on 16 vCPUs (AMD EPYC, Intel Xeon)."]}